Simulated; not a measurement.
{"formula": "Sc", "space_group": "P6_3/mmc", "property": "the elastic constants, and the bulk, shear and Young's moduli", "method": {"name": "small strains, starting from the crystal as relaxed in PBEsol", "program": "our DFT code", "run_in": "PBEsol", "as_run": ["Our DFT code strained the relaxed crystal, in PBEsol."], "in_general": "The cell is strained slightly along each independent direction, its atoms are relaxed, and the elastic constants are read from the stresses, in the ground state's own method and magnetic order. The moduli are Hill's means for a dense polycrystal at 0 K. They say how a perfect crystal gives at first, and nothing of when it yields or breaks. Our DFT code, VASP or ABINIT gives the forces and stresses, and our own scripts fit the constants to them. Outside our DFT code they also relax the atoms, and they correct VASP's stress for its cutoff."}, "notes": ["Our DFT code strained the relaxed crystal, in PBEsol."], "values": {"bulk_modulus_in_GPa": 58, "shear_modulus_in_GPa": 35, "Young's_modulus_in_GPa": 87}, "structure": {"cell": {"a": 3.277, "c": 5.082}, "sites": [["Sc", "2c", "1/3", "2/3", 0.25]], "relaxed_in": "PBEsol", "starting_structure": "a measured one from the Crystallography Open Database"}, "notes_on_the_results": {"notes": ["Elastic constants in GPa (atoms relaxed under strains of about 2%, x along a and y in the plane of a and b): C₁₁ = 107, C₁₂ = 39.0, C₁₃ = 29.6, C₃₃ = 107, C₄₄ = 32.5.", "A polycrystal, by Hill's mean: bulk modulus 57.6 GPa, shear modulus 34.6 GPa, Young's modulus 86.5 GPa, Poisson's ratio 0.25."]}, "run_times": {"this_calculation": ["Our DFT code, PBEsol relaxation in a fixed cell for the elastic constants, 2 runs (2 atoms, 10,000 k-points, 1 step): 3 to 4 s each on 4 vCPUs (AMD EPYC).", "Our DFT code, PBEsol relaxation in a fixed cell for the elastic constants, 2 runs (2 atoms, 10,000 k-points, 3 steps): 15 to 19 s each on 16 vCPUs (AMD EPYC).", "Together these used 9.5 vCPU-minutes."]}}